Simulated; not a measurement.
{"formula": "AgCu2AsS4", "space_group": "I-42m", "property": "Bader charges", "method": {"name": "r²SCAN, with Bader's analysis of the density", "program": "our DFT code", "known_error": "In our tests on over 100 crystals, our DFT code's and VASP's mean charges of an element differed by 0.01 e in the median, and by about 0.3 e at most, in perchlorates, where our DFT code's match a calculation with all the electrons."}, "notes": ["A Bader charge is not an oxidation state: in a salt it's usually smaller, and in an alloy it also counts how the atoms share the space.", "Our own script averages the atoms' charges, and gives any maximum of the density on a bond between two like atoms of a non-metal or metalloid to those atoms.", "The remaining notes are on the crystal's structure and ground state.", "r²SCAN puts Cu's and Ag's filled d levels too high, so such a compound's gap is typically 0.6 to 1.1 eV too narrow, and can close."], "values": {"mean_charges_e": {"Ag": 0.45, "Cu": 0.57, "As": 1.05, "S": -0.66}, "mean_basin_volumes_Å3": {"Ag": 20.8, "Cu": 13.7, "As": 15.4, "S": 23.0}}, "structure": {"cell": {"a": 5.53, "c": 10.172}, "sites": [["Ag", "2a", 0, 0, 0], ["Cu", "4d", 0, 0.5, 0.25], ["As", "2b", 0, 0, 0.5], ["S", "8i", 0.2265, 0.2265, 0.3661]], "relaxed_in": "r²SCAN", "starting_structure": "a calculated one from the Alexandria database"}, "ground_state": {"method": "r²SCAN", "program": "our DFT code", "energy_above_hull_meV_per_atom": 21, "magnetic_order": "none"}, "run_times": {"this_property": ["Our DFT code, r²SCAN single point with Bader charges (8 atoms, 245 k-points): 13 s on 4 vCPUs (AMD EPYC)."]}}